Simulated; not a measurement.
{"formula": "ZrNbTe4", "space_group": "C2/m", "property": "optical response and colour of a metal", "method": {"name": "r²SCAN+rVV10", "program": "dft", "known_error": "In our tests on 21 metals, its reflectance near 633 nm missed the measured one by 4 percentage points in the median, but by 19 to 28 in copper, TiN and AuAl₂, and in an earlier test by 38 in VN."}, "notes": ["The spectrum is that of independent particles, without local fields or spin–orbit coupling. The free electrons' damping isn't calculated, but taken as 0.1 eV. The transitions between bands are smeared by 0.1 eV, and their lifetimes, which would smooth peaks and dips, are left out.", "A reflectance is a flat surface's at normal incidence, and the colour is that of its mirror reflection in daylight. They and ε are means over polarisations. The film is free-standing and has that mean ε, and the sunlight is AM1.5G. The sphere is far smaller than the wavelength, and a value for a range is a mean over photon energy. The dip is the lowest clear local minimum from 390 to 750 nm, and its place is only rough.", "Local fields would change ε most for light polarised perpendicular to its layers.", "The lowest plasmon is taken as the first energy at which ε₁ rises through zero with an ε₂ under 2, or under 5 if that zero is sharp. The strongest peak of energy loss can lie far higher. Over 8 eV ε₁ often grazes zero, so the plasmon can be many eV wide, and another zero could have counted. Its energy hasn't been tested against measurement."], "structure": {"cell": {"a": 15.107, "b": 3.826, "c": 6.633, "beta": 115.82}, "sites": [["Zr", "2a", 0, 0, 0], ["Nb", "2d", 0, 0.5, 0.5], ["Te", "4i", 0.1315, 0, 0.791], ["Te", "4i", 0.3665, 0, 0.6943]], "relaxed_in": "r²SCAN+rVV10", "starting_structure": "a calculated one, made by putting other elements into a structure from the Materials Project or the Crystallography Open Database and relaxing it with the learned potential PET-OMat"}, "values": {"unscreened_plasma_energy_of_free_electrons_eV": 3.36, "least_unscreened_plasma_energy_over_polarisations_eV": 1.53, "polarisation_of_plasmon_and_onset": "in the direction in which the crystal conducts best", "lowest_plasmon_eV": 17.63, "interband_onset_eV": null, "reflectance_percent": {"450 nm": 30, "550 nm": 32, "633 nm": 36, "650 nm": 37}, "permittivity_at_633_nm": {"ε1": 3.5, "ε2": 7.2}, "dip_in_reflectance": {"wavelength_nm": 440, "reflectance_percent": 30}, "interband_ε2": {"0.5 eV": 29, "0.75 eV": 20, "1 eV": 17, "1.25 eV": 12, "1.5 eV": 8.5, "2 eV": 6.9, "3 eV": 7.1, "5 eV": 9.7}, "colour_CIELAB": {"L*": 64, "a*": 1, "b*": 2, "C*": 3}, "sunlight_absorbed_by_an_opaque_piece_percent": 57, "daylight_through_a_10_nm_film_percent": 50, "width_of_hyperbolic_range_eV": 0.0, "absorption_of_a_small_sphere_in_water_um2_per_um3": {"400 to 700 nm": 16, "700 to 1350 nm": 8.4}, "mean_interband_ε2_from_800_to_2500_nm": 17}, "ground_state": {"method": "r²SCAN+rVV10", "program": "dft", "energy_above_hull_meV_per_atom": 47, "magnetic_order": "none"}, "notes_on_the_results": {"notes": ["The free electrons' plasma energy is 3.36 eV (4.1 along c, 3.9 along b and 1.5 perpendicular to the bc plane). The plasmon is given for light polarised in the direction in which the crystal conducts best. That polarisation's ε₁ first rises through zero at 1.96 eV, but with an ε₂ of 6.7 that is too damped to count as a plasmon. The lowest zero that is sharp, or has little loss, is the plasmon at 17.63 eV.", "Up to 8 eV, the mean ε₂ of the transitions between bands has a local peak of 11 at 4.1 eV. For light polarised in the direction in which the crystal conducts best, the ε₂ of the transitions between bands is already over 1 at 0.3 eV, the lowest energy that is looked at, so no onset is given. A clear window, in which it stays under 1 just above the plasmon, is looked for only where the plasmon lies under 5 eV.", "At 633 nm, by axis, ε is −0.13 + 8.3i along b, 0.01 + 6.7i along c and 11 + 6.6i perpendicular to the bc plane. Depending on the polarisation, the reflectance runs from 33 to 39%, a contrast of 6 points.", "The absorption of a small sphere of it in water has no strong, clear peak between 0.5 and 5 eV, but rises to 48 μm² per μm³ by 5 eV. The sphere's plasmon needs ε₁ near −3.5 and a small ε₂.", "From 0.69 eV to 1.97 eV, ε₁ is negative for one polarisation and positive for another, and that is the widest of several such stretches. But to count as hyperbolic it has to be larger in size than ε₂ in both, and no such range is 0.05 eV wide. Within that stretch it comes nearest at 1.32 eV, where ε is −11 + 14i along c and 9.3 + 4.5i perpendicular to the bc plane."]}, "run_times": {"this_property": ["r²SCAN+rVV10 single point with independent-particle optics (6 atoms, 384 k-points, 104 bands, k·p interpolation between the k-points): 1.7 min on 4 vCPUs (AMD EPYC)."]}}